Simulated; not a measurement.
{"property": "hyperfine couplings of a paramagnetic defect, as ESR and ENDOR would see them", "host": "diamond", "formula": "C", "defect": "Cr on a site of C", "symbol": "Cr_C", "charge": -1, "spin_S": "1/2", "method": "Every coupling is calculated by DFT, and not measured, in the plane-wave PAW program VASP 6.6.1 (a patched build), with the tensors as in Szász, Hornos, Marsman and Gali (Phys. Rev. B 88, 075202). Each is under its method's name: the screened hybrid HSE06; DD-PBE0, an unscreened hybrid with a share of 1/ε∞ = 0.173 of exact exchange (with ε∞ from r²SCAN in our DFT code); the meta-GGA r²SCAN; or the GGA PBEsol. With less exact exchange a trapped carrier tends to spread further. The cell has 216 sites, on r²SCAN's lattice from our DFT code, with the Γ point alone, a cutoff of 400 eV and the PAW files C and Cr_pv. The starting structure and the spin came from an earlier search over sites, shapes and spins, in r²SCAN and HSE06 in our DFT code. HSE06 relaxed it at that spin, aiming at forces under 0.05 eV/Å. Each method was then made self-consistent at that one structure and spin, from HSE06's orbitals. The contact term includes VASP's perturbative term for the core's polarisation at C and Cr, which VASP finds with a GGA's potential in every method. The calculation is scalar-relativistic, with no spin–orbit coupling, and so has no g shift and no orbital term. It has no vibrations either. Nuclear spins, moments and abundances are from EasySpin's table, after Stone (IAEA INDC(NDS)-0658 and 0650).", "lab_check": "For transition-metal guests' own nuclei, the method missed its check against 28 measured couplings: HSE06's median error in a coupling's size was 39%, with 8 within 30%. DD-PBE0's was 39%, r²SCAN's 51% and PBEsol's 48%. Even the 16 d³ and d⁵ ions of V to Fe, which have little orbital moment, were all too small in size in HSE06, by 30 to 57%. The 5 d⁷ and d⁸ ions of Co, Ni and Cu, whose orbital term is left out, were all too large, by 15 to 216%. For nuclei other than transition-metal guests' own, the method passed its check against 73 measured couplings of 45 centres: HSE06's median error in a coupling's size was 7%, with 65 within 30%. DD-PBE0's was 7%, r²SCAN's 10% and PBEsol's 19%. HSE06's median error in 16 measured quadrupole couplings' sizes was 8%, and 58 of 71 centres had the point group of their source's model. Signs weren't checked, and many of the measured values were read from abstracts or from others' tables. Another 8 measured centres have no finished calculation.", "known_error": "In tests in HSE06 on a few centres, the largest coupling of the atom with the most spin changed by up to 7% in a cell twice as large (5 centres, in SiC, AlN, Si₃N₄ and HfO₂), by up to 3% with a higher cutoff and finer grids (9 centres), and by under 1% when relaxed further (10). In the first two of those tests, weaker couplings changed by up to 11% and 6%. All of those were at the Γ point. For five more centres in smaller cells of InGaZnO₄, In₂O₃ and ZnO, three of them at a mean-value point, the higher cutoff and finer grids changed none by over 4%. In narrower gaps the spin reaches further, and the errors are larger: for Se⁺ in Si, in PBEsol, 512 sites on a mesh changed the nearest Si's coupling by about 20%, and a weaker one by over a factor of two. Each PAW file was tested on a few small radicals or free ions, against all-electron X2C in PySCF in the same functional, with the coupling's operator by our own code. Each isotope below has VASP's error in a for the worst test with s-like spin, and for the worst with pure p or d spin, whose a comes from polarisation alone, where there was such a test. Those errors are percentages of the all-electron HSE06 value, and a positive one lies on the side away from zero. With p or d spin, much of r²SCAN's and PBEsol's difference from HSE06 in a is this error in the core's treatment, so b and the atoms' spins compare the functionals more fairly. The field gradients weren't tested in that way. Quadrupole couplings of B, Zn, Ga, Ge and In may be somewhat off. Searching 47 defects again, with three times the random moves, found a state that was over 0.1 eV lower at 5 of their 154 stable charges (3%), all in oxides.", "definitions": "Couplings are for H = S·A·I, with the state's whole spin S, and include the sign of the isotope's magnetic moment. The isotropic part a is the contact term. The axial part b is half of the dipolar principal value of largest size, so an axial tensor has a + 2b along its axis and a − b across it. At g = 2, 28.0 MHz splits a line by 1 mT. Vzz is the electric field gradient's principal value of largest size, and η is |Vxx − Vyy|/|Vzz|. In the methods other than HSE06, b and Vzz are from the principal values whose axes lie nearest to HSE06's. An atom's spin is the net spin, in electrons, of all the space that is nearer to it than to any other atom, so a vacancy's is shared among its neighbours. The parts by angular momentum are those within its PAW sphere, which misses much of a diffuse orbital and can take in some of a neighbour's. Places are in Å from the defect's middle. They and the axes are in the Cartesian frame of the primitive cell below. A small v is a vacancy.", "notes": ["In DD-PBE0, HSE06, PBEsol and r²SCAN VASP's core term at a nucleus of Cr was far from what its d spin would give, or differed too much between the methods, so that contact term isn't given.", "Spin lies in the d shell of Cr. Except in high-spin d⁵ and octahedral d³, the missing orbital term can change its couplings by up to a factor of three, or even their sign.", "A list of an atom's neighbours stops at twelve, so more can lie within its range of lengths."], "structure_in_HSE06": {"in_words": "One Cr lies on a 4-fold site of C, with 12 C at 1.78 to 2.57 Å.", "atoms_as_element_x_y_z_spin": ["Cr 0.00 0.00 0.00 0.95", "C -1.03 -1.03 1.03 -0.01", "C 1.03 1.03 1.03 -0.01", "C -1.03 1.03 -1.03 -0.01", "C 1.03 -1.03 -1.03 -0.01"]}, "spin_on_all_atoms_by_element": {"HSE06": {"C": 0.05, "Cr": 0.95}, "DD-PBE0": {"C": 0.06, "Cr": 0.94}, "r²SCAN": {"C": 0.05, "Cr": 0.95}, "PBEsol": {"C": 0.09, "Cr": 0.91}}, "isotopes": {"⁵³Cr": {"I": "3/2", "γ/2π_MHz/T": -2.411, "Q_barn": -0.15, "natural_abundance_percent": 9.501, "tests_on_radicals": {"with pure d spin": {"all_electron_a_in_HSE06_MHz": 62.9, "VASP's_error_percent": {"HSE06": 1, "r²SCAN": 27, "PBEsol": 7}}}}, "¹³C": {"I": "1/2", "γ/2π_MHz/T": 10.708, "natural_abundance_percent": 1.07, "tests_on_radicals": {"with s-like spin": {"all_electron_a_in_HSE06_MHz": 288, "VASP's_error_percent": {"HSE06": 1, "r²SCAN": 9, "PBEsol": 5}}, "with pure p spin": {"all_electron_a_in_HSE06_MHz": 83.2, "VASP's_error_percent": {"HSE06": 5, "r²SCAN": 40, "PBEsol": 19}}, "VASP's_error_in_b_in_HSE06_percent": 3}}}, "about_the_shells": "No symmetry was imposed on the runs. The approximate point group has those of the crystal's operations that keep the nearby atoms within 0.07 Å (0.2 Å in a flexible network, if its bonds match), and the main spins and their couplings within 15%, in HSE06 or on a mesh if one was run. Spins and tensors are averaged over it, since the supercell and its k-point often have less symmetry than the defect. Where they split like nuclei by more than that, the group found is too low. A shell is the nuclei of one element that lie about as far from the defect's middle and whose principal values match within about 5% of the largest, by symmetry or by chance. Its values are their mean, and its place, neighbours and axis are those of one of them. Only the defect's own atoms, those with the most spin and the most strongly coupled are given, and none that lies nearly as close to the defect's image in the next cell. The values are for one frozen structure, whose spin can be gathered on fewer atoms than ESR finds. A real centre that hops or tunnels between like distortions shows their average, and one on another of the host's sites may differ.", "approximate_point_group": "D2d", "shells": [{"nucleus": "⁵³Cr", "count": 1, "role": "the defect's own and the one with the most spin in HSE06", "place_Å": "0.00 0.00 0.00", "neighbours": "12 C at 1.78 to 2.57 Å", "spin_on_each_atom": {"HSE06": 0.949, "DD-PBE0": 0.935, "r²SCAN": 0.946, "PBEsol": 0.911}, "spin_in_its_sphere_in_HSE06": {"s": 0.043, "p": -0.003, "d": 0.97}, "axial_b_MHz": {"HSE06": -23.7, "DD-PBE0": -23.0, "r²SCAN": -20.3, "PBEsol": -20.9}, "axis_of_b_in_HSE06": "0.00 0.00 1.00", "quadrupole_coupling_eQVzz/h_MHz": {"HSE06": -24.9, "DD-PBE0": -24.2, "r²SCAN": -22.5, "PBEsol": -21.2}, "η_in_HSE06": 0.0}, {"nucleus": "¹³C", "count": 4, "place_Å": "-1.81 1.81 -0.02", "from_the_nearest_atom_with_the_most_spin_Å": 2.56, "neighbours": "4 C at 1.50 to 1.56 Å", "spin_on_each_atom": {"HSE06": 0.014, "DD-PBE0": 0.015, "r²SCAN": 0.016, "PBEsol": 0.016}, "spin_in_its_sphere_in_HSE06": {"s": 0.004, "p": 0.008}, "isotropic_a_MHz": {"HSE06": 29.9, "DD-PBE0": 31.4, "r²SCAN": 36.0, "PBEsol": 37.2}, "core's_part_of_a_in_HSE06_MHz": -1.04, "axial_b_MHz": {"HSE06": 2.06, "DD-PBE0": 2.07, "r²SCAN": 2.16, "PBEsol": 2.1}, "principal_values_in_HSE06_MHz": [34.0, 28.0, 27.7], "axis_of_b_in_HSE06": "0.67 -0.67 -0.31"}, {"nucleus": "¹³C", "count": 4, "place_Å": "-1.03 1.03 -1.03", "from_the_nearest_atom_with_the_most_spin_Å": 1.78, "neighbours": "3 C at 1.50 Å and 1 Cr at 1.78 Å", "spin_on_each_atom": {"HSE06": -0.007, "DD-PBE0": -0.005, "r²SCAN": -0.004, "PBEsol": 0.001}, "spin_in_its_sphere_in_HSE06": {"s": -0.003, "p": -0.019}, "isotropic_a_MHz": {"HSE06": -17.5, "DD-PBE0": -16.3, "r²SCAN": -16.2, "PBEsol": -13.9}, "core's_part_of_a_in_HSE06_MHz": 4.15, "axial_b_MHz": {"HSE06": 0.55, "DD-PBE0": 0.64, "r²SCAN": 0.8, "PBEsol": 0.77}, "principal_values_in_HSE06_MHz": [-18.0, -18.0, -16.4], "axis_of_b_in_HSE06": "0.71 -0.71 0.05"}, {"nucleus": "¹³C", "count": 8, "place_Å": "-1.82 0.02 -1.82", "from_the_nearest_atom_with_the_most_spin_Å": 2.57, "neighbours": "4 C at 1.50 to 1.56 Å", "spin_on_each_atom": {"HSE06": 0.004, "DD-PBE0": 0.004, "r²SCAN": 0.004, "PBEsol": 0.004}, "spin_in_its_sphere_in_HSE06": {"s": 0.001, "p": 0.003}, "isotropic_a_MHz": {"HSE06": 4.58, "DD-PBE0": 4.35, "r²SCAN": 2.99, "PBEsol": 3.71}, "core's_part_of_a_in_HSE06_MHz": -0.47, "axial_b_MHz": {"HSE06": 1.36, "DD-PBE0": 1.35, "r²SCAN": 1.42, "PBEsol": 1.36}, "principal_values_in_HSE06_MHz": [7.3, 3.35, 3.09], "axis_of_b_in_HSE06": "0.77 0.09 0.64"}, {"nucleus": "¹³C", "count": 8, "place_Å": "-2.67 0.89 0.89", "from_the_nearest_atom_with_the_most_spin_Å": 2.95, "neighbours": "4 C at 1.54 to 1.56 Å", "spin_on_each_atom": {"HSE06": -0.001, "DD-PBE0": -0.001, "r²SCAN": -0.001, "PBEsol": -0.001}, "spin_in_its_sphere_in_HSE06": {"p": -0.001}, "isotropic_a_MHz": {"HSE06": -1.42, "DD-PBE0": -1.44, "r²SCAN": -2.52, "PBEsol": -1.92}, "core's_part_of_a_in_HSE06_MHz": 0.14, "axial_b_MHz": {"HSE06": 0.78, "DD-PBE0": 0.77, "r²SCAN": 0.79, "PBEsol": 0.77}, "principal_values_in_HSE06_MHz": [-2.29, -2.11, 0.13], "axis_of_b_in_HSE06": "0.91 -0.30 -0.30"}, {"nucleus": "¹³C", "count": 4, "place_Å": "-2.70 2.70 -0.89", "from_the_nearest_atom_with_the_most_spin_Å": 3.91, "neighbours": "4 C at 1.53 to 1.55 Å", "spin_on_each_atom": {"HSE06": 0.001, "DD-PBE0": 0.001, "r²SCAN": 0.002, "PBEsol": 0.002}, "isotropic_a_MHz": {"HSE06": 1.02, "DD-PBE0": 1.19, "r²SCAN": 1.38, "PBEsol": 1.34}, "core's_part_of_a_in_HSE06_MHz": -0.09, "axial_b_MHz": {"HSE06": 0.41, "DD-PBE0": 0.43, "r²SCAN": 0.48, "PBEsol": 0.48}, "principal_values_in_HSE06_MHz": [1.85, 0.64, 0.58], "axis_of_b_in_HSE06": "0.66 -0.66 0.36"}, {"nucleus": "¹³C", "count": 4, "place_Å": "0.89 -0.89 2.68", "from_the_nearest_atom_with_the_most_spin_Å": 2.96, "neighbours": "4 C at 1.54 to 1.56 Å", "spin_on_each_atom": {"HSE06": 0.001, "DD-PBE0": 0.001, "r²SCAN": 0.0, "PBEsol": 0.001}, "spin_in_its_sphere_in_HSE06": {"p": -0.001}, "isotropic_a_MHz": {"HSE06": 0.0, "DD-PBE0": 0.22, "r²SCAN": 0.31, "PBEsol": 0.8}, "core's_part_of_a_in_HSE06_MHz": 0.13, "axial_b_MHz": {"HSE06": 0.87, "DD-PBE0": 0.86, "r²SCAN": 0.87, "PBEsol": 0.85}, "principal_values_in_HSE06_MHz": [1.73, -0.98, -0.75], "axis_of_b_in_HSE06": "0.32 -0.32 0.89"}, {"nucleus": "¹³C", "count": 4, "place_Å": "3.57 -3.57 0.00", "from_the_nearest_atom_with_the_most_spin_Å": 5.05, "neighbours": "4 C at 1.52 to 1.54 Å", "spin_on_each_atom": {"HSE06": 0.001, "DD-PBE0": 0.001, "r²SCAN": 0.001, "PBEsol": 0.001}, "isotropic_a_MHz": {"HSE06": 1.21, "DD-PBE0": 1.41, "r²SCAN": 1.84, "PBEsol": 2.18}, "core's_part_of_a_in_HSE06_MHz": 0.01, "axial_b_MHz": {"HSE06": 0.14, "DD-PBE0": 0.14, "r²SCAN": 0.14, "PBEsol": 0.14}, "principal_values_in_HSE06_MHz": [1.48, 1.12, 1.03], "axis_of_b_in_HSE06": "0.70 -0.70 0.15"}], "agreement_between_methods": {"about": "Each is against HSE06. The overlap is 1 − Σ|s − s′|/Σ(|s| + |s′|) over all atoms, and is 1 where their spins are the same. The counts and the mean are over the shells above that have a principal value of 5 MHz or more in HSE06, and the mean is of the changes' sizes, in the principal value whose axis lies nearest to that of HSE06's largest.", "DD-PBE0": {"overlap_of_the_atoms'_spins": 0.98, "shells_with_the_same_sign_of_a": "3 of 3", "same_strongest_shell": true, "mean_change_in_the_largest_principal_value_percent": 5}, "r²SCAN": {"overlap_of_the_atoms'_spins": 0.98, "shells_with_the_same_sign_of_a": "3 of 3", "same_strongest_shell": true, "mean_change_in_the_largest_principal_value_percent": 15}, "PBEsol": {"overlap_of_the_atoms'_spins": 0.95, "shells_with_the_same_sign_of_a": "3 of 3", "same_strongest_shell": true, "mean_change_in_the_largest_principal_value_percent": 18}}, "host_crystal": {"space_group": "Fd-3m", "primitive_cell_Å": ["0.0000 1.7799 -1.7799", "-1.7799 -1.7799 0.0000", "0.0000 1.7799 1.7799"], "supercell_matrix": [[-3, 0, 3], [-3, 0, -3], [-3, -6, -3]], "nearest_image_Å": 10.7}, "run_times": ["a rough start in PBEsol or PBEsol+U, an HSE06 relaxation, and the couplings in HSE06 and then in the three other methods, in VASP (216 atoms): 3,038 s on 16 vCPUs (Intel Xeon)."]}